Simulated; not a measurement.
{"formula": "Ta2O5", "space_group": "C2/c", "property": "point defect", "of": {"defect": "B on O's site", "site": ["O", "8f", 0.1103, 0.4452, 0.975]}, "method": {"name": "r²SCAN supercell at one k-point, searched from several starting structures in PBEsol, relaxed in VASP, given its energies by single points in our DFT code, corrected for its size, and set against HSE06's band edges, with VASP's changes of energy in a larger supercell of 168 atoms", "program": "VASP 6.6.1 for the supercells' structures, with our DFT code for their energies, our DFT code for the band edges and the permittivity, our DFT code for the search for higher spins, and pydefect 0.10.1 for the correction", "known_error": "This sort of defect wasn't checked systematically, but donors' levels deeper than 0.1 eV were 0.4 eV from measured ones on average, and anion vacancies' 0.6 eV; formation energies were 0.5 eV off for Schottky and Frenkel pairs, nearly all in halides, and a like calculation of neutral oxygen vacancies was 0.8 eV off; those tests had no larger supercell. All those tests but the oxygen vacancies' had VASP's energies for the supercells, and not our DFT code's. For those energies the cells weren't relaxed again in our DFT code, which would usually change the energies only slightly. A capture's relaxation and emission peak are more sensitive to that."}, "notes": ["The remaining notes are on the crystal's structure and ground state.", "In a wide-gap oxide of Ti, V, Nb, Ta, Mo or W, the gap in r²SCAN is typically 0 to 15% below the measured edge of absorption, by our tests."], "caution": "Some of these results are doubtful; see the notes after them.", "values": {"host_band_gap_eV": 4.69, "stable_charges": [3, 0, -2], "further_charges_may_be_stable": true, "transition_levels": [{"charges": "+3/0", "above_valence_band_eV": 4.03, "below_conduction_band_eV": 0.67}, {"charges": "0/-2", "above_valence_band_eV": 4.2, "below_conduction_band_eV": 0.5}], "formation_energy_with_fermi_level_at_valence_band_top_eV": {"+3": -7.5, "+1": 0.65, "0": 4.58, "-1": 8.78, "-2": 12.97, "-3": 17.94}, "formation_energy_with_fermi_level_in_mid_gap_eV": null, "growth_for_these_energies": {"favours_the_defect": "most", "chemical_potentials_from_elements_at_0_K_eV": {"B": -0.84, "O": -3.95}, "in_equilibrium_with": ["solid TaB from the Materials Project", "solid TaBO₄ from the Materials Project"]}, "unpaired_electrons": {"+3": 0, "0": 1, "-2": 1}, "capture_of_a_carrier": {"charge_before": 0, "captures": "hole", "zero_phonon_line_eV": 3.93, "relaxation_energy_eV": 0.67, "mean_phonon_energy_meV": 70, "huang_rhys_factor": 9.6, "classical_barrier_to_nonradiative_capture_eV": 3.98, "emission_peak_if_radiative_eV": 3.26, "emission_width_at_300_K_eV": 0.54}}, "structure": {"cell": {"a": 12.82, "b": 4.867, "c": 5.534, "beta": 103.83}, "sites": [["Ta", "8f", 0.1403, 0.2463, 0.2653], ["O", "4e", 0, 0.1032, 0.25], ["O", "8f", 0.1103, 0.4452, 0.975], ["O", "8f", 0.2049, 0.0707, 0.6276]], "relaxed_in": "r²SCAN", "starting_structure": "a calculated one from the Open Quantum Materials Database"}, "ground_state": {"method": "r²SCAN", "program": "our DFT code", "energy_above_hull_meV_per_atom": 0, "magnetic_order": "none"}, "notes_on_the_results": {"notes": ["Charges from +3 to −3 were calculated, in a supercell of 70 atoms whose images lie 9.7 Å apart. There, at one mean-value k-point, away from Γ, VASP relaxed 156 defect structures with PBEsol, and then, with r²SCAN, the best at each charge that the defect held. A relaxation stops, often at its first step in the second functional, once it is predicted to gain under 4 meV more in the first or 8 meV in the second, and that gain is counted. One that runs out of steps may have up to 50 meV left. The size correction (after Kumagai and Oba) uses a static permittivity of 20 to 47 by axis. Each of three sites of O had its own search through the charges. The numbers here are for the site O2, on which the defect costs least in r²SCAN, to within 0.05 eV, at a charge of 0.", "Aligned by the mean electrostatic potential, HSE06's valence-band top lies 0.72 eV below r²SCAN's, and its conduction-band bottom 0.33 eV above r²SCAN's, whose gap is 3.64 eV with the supercell's settings. These values leave out spin–orbit coupling, which narrows the ground state's gap by 0.04 eV. Unless it is said below, a deep level stays put while those edges move, so its depth changes by that edge's shift.", "The formation energies and levels are from single points in our DFT code with r²SCAN, at the same k-point, on the structures that VASP relaxed: the perfect cell's and the defect's at charges of +3, +2, +1, 0, −1, −2 and −3, and also as the trapped electron distorts it. The elements' energies are our DFT code's too, as the chemical potentials are. The structures, the spins, the orbitals that decide which states count, the changes in the larger supercell and the relaxation that follows a capture are VASP's. So are r²SCAN's own gap and band edges above, and the energy by which the perfect crystal traps a carrier, which therefore compares only roughly with the energies here. Any other structure's energy is VASP's, plus the two codes' difference at the nearest of those charges.", "With r²SCAN, VASP also relaxed the states that are stable or nearly so in a larger supercell, of 168 atoms whose images lie 12.8 Å apart, and corrected them likewise. That changed their energies by +0.25 eV at +3, +0.03 eV at +2, −0.02 eV at +1, 0.00 eV at 0, +0.03 eV at 0 with the electron trapped, +0.02 eV at 0 with the electron trapped in another way, +0.05 eV at −1, +0.09 eV at −2 and +0.12 eV at −3. The results include those changes, while the structures, the relaxation that follows a capture and any other state's energy are the first cell's. Counting from the valence-band top, the first cell alone gave (+3/0) unsettled at 4.10 eV; (0/−2) at 4.17 eV. A still larger cell might move the formation energy by up to as much again, either way.", "The level (+3/0) takes more than one electron at once, but the energy at a charge of +2 isn't settled, so a negative U isn't shown. The level (0/−2) takes more than one electron at once, but there the charge −1 lies 0.00 eV higher, so near that a negative U isn't shown.", "At a charge of −2, with one unpaired electron and 65% of the atoms' spin on one Ta, it has 1 O at 1.42 Å and 1 Ta at 2.12 Å, where O had 2 Ta at 1.84 to 1.99 Å (of which 1 Ta is now 2.22 Å away), and lies 1.3 Å off the site. At a charge of +1, it has 1 O at 1.35 Å, where O had 2 Ta at 1.84 to 1.99 Å (of which 2 Ta are now 2.34 to 2.51 Å away), and lies 1.2 Å off the site. At a charge of +3, it has 2 O at 1.37 to 1.41 Å, where O had 2 Ta at 1.84 to 1.99 Å (of which 2 Ta are now 2.25 to 2.70 Å away), and lies 1.7 Å off the site. At a charge of 0 the defect has the localised electron. 53% of its orbital is on one Ta, with 18% in all on two more Ta nearby. The first Ta's 5 bonds to O, of 1.89 to 2.10 Å, change by between −0.01 and +0.12 Å.", "At a charge of −3 it or the atoms near it can rearrange, but the best such structure that was found seems to miss being stable by 0.27 eV (which isn't settled) where it comes nearest: it has 2 Ta at 2.00 Å, where O had 2 Ta at 1.84 to 1.99 Å, and lies 0.8 Å off the site.", "Where a closed shell's last filled and first empty orbitals lay close in energy and were at least partly localised, our DFT code relaxed it in r²SCAN both without spin and as a triplet, in the first supercell. For the charge of −1, where they lay 0.44 eV apart, the triplet was then relaxed in VASP too, and there it lies 0.09 eV lower than the closed shell, and so takes its place. So the spin at −1 is unsure in r²SCAN. The spins' order may differ in the larger supercell, where they weren't compared. No state with opposed spins and no net moment was sought.", "At a charge of 0 the defect can capture a hole from the valence-band top, which frees 3.93 eV. The atoms then move, by 2.6 amu^½ Å in mass-weighted distance, and give 0.67 eV to phonons, so the emission peaks at 3.26 eV. Of that relaxation, 0.31 eV is the correction for the cell's size, mostly for the ions' polarisation beyond it. The motion and its forces are only those within the cell. By the forces that set off that motion, the phonons' mean energy is 70 meV, and so the Huang–Rhys factor is 9.6. That makes the band 0.51 eV wide at half its height in the cold, and 0.54 eV at 300 K. The two states' parabolas cross 4.0 eV up, which is the classical barrier to capture without light. Any error in HSE06's gap passes into these energies. This capture is at the level (+1/0), 3.93 eV above the valence-band top and 0.76 eV below the conduction-band bottom. That isn't among the levels above, since the state at a charge of +1 seems to miss being stable by 0.09 eV (which isn't settled) where it comes nearest. In that state, it has 1 O at 1.35 Å, where O had 2 Ta at 1.84 to 1.99 Å (of which 2 Ta are now 2.34 to 2.51 Å away), and lies 1.2 Å off the site. Stiff modes rule the phonons' mean energy, so the Huang–Rhys factor is a lower bound. The hole is taken from its band's edge, though by this method it first traps itself in this crystal, by 0.51 eV, which would lower the zero-phonon line by as much. In our tests in GaN, this method's emission peaks were 0.15 to 0.9 eV too low.", "The levels on the other sites are only for information, and are from r²SCAN's energies in the first supercell, counted from HSE06's valence-band top. On O1 it costs 0.23 eV more in mid-gap, and has (+3/+2) at 3.92 eV; (+2/−2) at 4.16 eV; (−2/−3) at 4.22 eV. On O3 it costs 0.63 eV more in mid-gap, and has (+3/+2) at 3.95 eV; (+2/−1) at 4.07 eV; (−1/−3) at 4.25 eV.", "This method gives each carrier all of its band edge's move from r²SCAN to HSE06, or none of it, though a carrier may really take a part. Carriers in a wide orbital are given all of it, which raises the calculated state by 0.3 eV at a charge of +2, and may be too much. So the energy at a charge of +2 turns on that, and isn't settled.", "These numbers aren't settled, and are only for information. With the Fermi level at the valence-band top, the formation energy came out at −2.90 eV at a charge of +2. In mid-gap the formation energy came out at −0.46 eV.", "O₂ is taken as no richer than at 1000 K and 1 bar, and all else is at 0 K. With the Fermi level less than 2.50 eV above the valence-band top its energy is below zero, so it would form until it had pushed the Fermi level back.", "No charge more positive than +3 was calculated, though it may reach one, so a level may be missing, and the formation energy too high. Only the nearest neighbours are listed, so longer bonds may be left out. An element's sites are numbered in the order in which the structure lists them. In such a compound of Ta, HSE06's gap may be too wide as well as too narrow, and the levels' depths err with it. The edges' error also passes into the formation energies of charged states, and of those with a shallow or localised carrier."]}, "run_times": {"this_property": ["Our DFT code, r²SCAN single point, 10 runs: from 4 s (14 atoms, 60 k-points) to 1.9 min (70 atoms, 1 k-point, spin-polarised) on 4 vCPUs, summing to 8.5 min.", "Our DFT code, HSE06 single point with band energies (14 atoms, 36 k-points, bands at 7 k-points): 61 s on 16 vCPUs (AMD EPYC).", "Our DFT code, r²SCAN single point with band energies, 2 runs (14 atoms, 120 k-points): 8 s (bands at 4 k-points) and 30 s (bands at 15 k-points) on 4 vCPUs.", "Our DFT code, r²SCAN DFPT Γ-point phonons, permittivity and Born charges with their ground state (14 atoms, 60 k-points, further k-points of its own for the field's response): 23 s on 16 vCPUs (AMD EPYC).", "pydefect, finite-size charge corrections, 181 runs: 2 to 5 s each on 4 vCPUs, summing to 7.7 min.", "Our DFT code, r²SCAN relaxation of a supercell's atoms, to compare its spins, 2 runs (70 atoms, 1 k-point): 4.0 min (2 steps) and 4.6 min (spin-polarised, 5 steps) on 4 vCPUs (Intel Xeon).", "Its runs, timed or not, include those on the perfect crystal, and any on an element, but not those behind its hull of competing phases."]}}